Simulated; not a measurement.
{"material": "AlN with Be on 8.33% of the cation sites and Ge on 8.33% of the cation sites, stress-free", "series": ["AlN with 4 Be on cation sites and 4 X on cation sites, in a cell of 48 formula units, stress-free: the element X changes", "AlN with n Be on cation sites and n Ge on cation sites, in a cell of 48 formula units, stress-free: the number n changes", "AlN with 4 X on cation sites and 4 Ge on cation sites, in a cell of 48 formula units, stress-free: the element X changes"], "method": "Plane-wave PAW DFT in our DFT code, with static nuclei, in a neutral periodic cell of 48 formula units, Al40Be4Ge4N48. Structures were searched with the learned potential PET-MAD, which also proposed the steps, and relaxed on r²SCAN+rVV10's forces at the k-point (¼, ¼, ¼). Values in r²SCAN, PBEsol and LDA are each relaxed again in that functional, on its own lattice, and HSE06's are single points on the r²SCAN+rVV10 structures. Energies, gaps and charges are taken on four k-points that include Γ, after a search for lower electronic states, which also tries spin in the main method, and in the others if the gap is narrow. A gap is between the last filled and the first empty level there, a defect's included. The smooth cutoff is centred at 570 eV, or 510 eV in HSE06. The cell's size and c/a are free, and it keeps its hexagonal or cubic shape. The cations are in one fixed quasi-random arrangement. Coordinations are Hoppe's effective ones, with their weighted bond lengths. The layered structure is the wurtzite's own cell, relaxed with each column's mean buckling held at zero, so it needn't be a minimum. Rock salt and zinc blende have a quasi-random arrangement of their own. Two cells' levels are lined up by the mean electrostatic potential at their N atoms. There is no vibrational, surface or interface energy.", "known_errors": ["The checks against measurements give mean differences, for r²SCAN+rVV10 unless another method is named. Our marks were set beforehand. A value's is in brackets, and changes between compositions or stresses have to be within 50% of their size, with 80% going the right way.", "The lattice constant a, against AlScN and GaScN films: 0.8% off on 13 values (mark 1%); the changes are 31% off; 9 of 9 go the right way. This met our marks.", "The ratio c/a, against AlScN, AlBN, GaScN and ZnMgO films: 0.9% off on 20 values (mark 1.5%); the changes are 33% off; 12 of 12 go the right way. This met our marks.", "The HSE06 gap, against AlScN, AlBN, AlYN and ZnMgO films: 12% off on 13 values (mark 10%); the changes are 39% off; 7 of 8 go the right way. This missed our marks.", "The dopant's share past which rock salt is lower than wurtzite, against where it first appears in films: 33% off on 4 values (mark 25%). This missed our marks. It's 49% against 35 to 40% in AlScN, 37% against 58% in ZnMgO, and 19% against 30% in AlCrN.", "Other dopants weren't checked, nor the effects of vacancies or strain.", "VASP's r²SCAN+rVV10 differs by 1% on 7 energies (of 339 meV per formula unit on average).", "In undoped crystals, on 33 energies (of 350 meV per formula unit on average), the differences from the RPA are 3% for r²SCAN+rVV10, 5% for r²SCAN, 9% for PBEsol, 6% for LDA and 4% for HSE06.", "A doped cell's stress-free phases are searched twice, the second time harder. So a lower form may remain.", "Another quasi-random arrangement of the dopants changed 36 energies between phases by 5% on average, and 27 meV per formula unit at most."], "energy_over_the_wurtzite_phase_meV_per_formula_unit": {"layered hexagonal (held flat)": {"r²SCAN+rVV10": 257.4, "r²SCAN": 266.3, "PBEsol": 224.4, "LDA": 224.6, "HSE06": 255.1, "methods_agree_on_the_sign": "yes"}, "rock salt": {"r²SCAN+rVV10": 388.7, "r²SCAN": 428.5, "PBEsol": 296.8, "LDA": 286.1, "HSE06": 383.0, "methods_agree_on_the_sign": "yes"}, "zinc blende": {"r²SCAN+rVV10": 20.5, "r²SCAN": 20.9, "PBEsol": 19.2, "LDA": 19.2, "HSE06": 24.9, "methods_agree_on_the_sign": "yes"}}, "lowest_of_these": {"r²SCAN+rVV10": "wurtzite", "r²SCAN": "wurtzite", "PBEsol": "wurtzite", "LDA": "wurtzite", "HSE06": "wurtzite"}, "changes": {"from": "AlN, stress-free", "the layered hexagonal (held flat) phase's energy over the wurtzite phase's, in meV per formula unit": {"r²SCAN+rVV10": 40.0, "r²SCAN": 38.9, "PBEsol": 39.7, "LDA": 43.4, "HSE06": 39.2, "methods_agree_on_the_sign": "yes"}, "the rock salt phase's energy over the wurtzite phase's, in meV per formula unit": {"r²SCAN+rVV10": 87.8, "r²SCAN": 86.3, "PBEsol": 88.1, "LDA": 92.1, "HSE06": 92.6, "methods_agree_on_the_sign": "yes"}, "the zinc blende phase's energy over the wurtzite phase's, in meV per formula unit": {"r²SCAN+rVV10": -27.4, "r²SCAN": -27.4, "PBEsol": -25.3, "LDA": -25.9, "HSE06": -27.4, "methods_agree_on_the_sign": "yes"}, "the wurtzite phase's gap, in eV": {"r²SCAN+rVV10": -1.04, "r²SCAN": -1.05, "PBEsol": -0.91, "LDA": -1.0, "HSE06": -0.92, "methods_agree_on_the_sign": "yes"}, "the wurtzite phase's last filled and first empty levels, in eV": {"HSE06": [0.49, -0.43]}}, "phases": {"wurtzite": {"search": "PET-MAD relaxed 51 starts, of which 51 kept this phase, and r²SCAN+rVV10 refined 2.", "r²SCAN+rVV10": {"a_A": 3.087, "c_A": 4.951, "c_over_a": 1.604, "mean_u": 0.3813, "least_and_most_buckling_of_a_column_A": [0.55, 0.64], "volume_per_cation_site_A3": 20.42, "by_element": {"Al": {"coordination": 4.0, "bond_A": 1.883, "bader_charge_e": 2.5}, "Be": {"coordination": 4.0, "bond_A": 1.821, "bader_charge_e": 1.73}, "Ge": {"coordination": 4.0, "bond_A": 1.869, "bader_charge_e": 2.07}, "N": {"coordination": 4.0, "bond_A": 1.878, "bader_charge_e": -2.4}}}, "r²SCAN": {"a_A": 3.091, "c_A": 4.958}, "PBEsol": {"a_A": 3.095, "c_A": 4.96}, "LDA": {"a_A": 3.071, "c_A": 4.92}, "gap_eV": {"r²SCAN+rVV10": 3.85, "r²SCAN": 3.85, "PBEsol": 3.2, "LDA": 3.42, "HSE06": 4.71}}, "layered hexagonal (held flat)": {"r²SCAN+rVV10": {"a_A": 3.25, "c_A": 4.215, "c_over_a": 1.297, "mean_u": 0.5, "least_and_most_buckling_of_a_column_A": [0.0, 0.0], "volume_per_cation_site_A3": 19.28, "by_element": {"Al": {"coordination": 4.5, "bond_A": 1.933, "bader_charge_e": 2.53}, "Be": {"coordination": 3.4, "bond_A": 1.819, "bader_charge_e": 1.75}, "Ge": {"coordination": 4.4, "bond_A": 1.9, "bader_charge_e": 2.18}, "N": {"coordination": 4.4, "bond_A": 1.922, "bader_charge_e": -2.43}}}, "r²SCAN": {"a_A": 3.252, "c_A": 4.224}, "PBEsol": {"a_A": 3.262, "c_A": 4.218}, "LDA": {"a_A": 3.238, "c_A": 4.178}, "gap_eV": {"r²SCAN+rVV10": 2.89, "r²SCAN": 2.89, "PBEsol": 2.3, "LDA": 2.42, "HSE06": 3.74}, "last_filled_and_first_empty_levels'_shifts_from_the_wurtzite_phase_eV": {"HSE06": [1.07, 0.1]}}, "rock salt": {"search": "PET-MAD relaxed 67 starts, of which 67 kept this phase, and r²SCAN+rVV10 refined 5.", "r²SCAN+rVV10": {"a_A": 4.034, "volume_per_cation_site_A3": 16.42, "by_element": {"Al": {"coordination": 6.0, "bond_A": 2.015, "bader_charge_e": 2.54}, "Ge": {"coordination": 5.9, "bond_A": 1.996, "bader_charge_e": 2.21}, "Be": {"coordination": 3.4, "bond_A": 1.819, "bader_charge_e": 1.75}, "N": {"coordination": 5.7, "bond_A": 2.001, "bader_charge_e": -2.45}}}, "r²SCAN": {"a_A": 4.04}, "PBEsol": {"a_A": 4.044}, "LDA": {"a_A": 4.01}, "gap_eV": {"r²SCAN+rVV10": 3.52, "r²SCAN": 3.51, "PBEsol": 2.78, "LDA": 2.89, "HSE06": 4.28}, "last_filled_and_first_empty_levels'_shifts_from_the_wurtzite_phase_eV": {"HSE06": [0.52, 0.09]}}, "zinc blende": {"search": "PET-MAD relaxed 51 starts, of which 51 kept this phase, and r²SCAN+rVV10 refined 2.", "r²SCAN+rVV10": {"a_A": 4.342, "volume_per_cation_site_A3": 20.46, "by_element": {"Al": {"coordination": 4.0, "bond_A": 1.885, "bader_charge_e": 2.49}, "Ge": {"coordination": 4.0, "bond_A": 1.87, "bader_charge_e": 2.04}, "Be": {"coordination": 3.9, "bond_A": 1.819, "bader_charge_e": 1.73}, "N": {"coordination": 4.0, "bond_A": 1.879, "bader_charge_e": -2.39}}}, "r²SCAN": {"a_A": 4.347}, "PBEsol": {"a_A": 4.352}, "LDA": {"a_A": 4.318}, "gap_eV": {"r²SCAN+rVV10": 3.31, "r²SCAN": 3.35, "PBEsol": 2.67, "LDA": 2.7, "HSE06": 3.98}, "last_filled_and_first_empty_levels'_shifts_from_the_wurtzite_phase_eV": {"HSE06": [0.01, -0.73]}}}, "r²SCAN+rVV10_structure_of_the_wurtzite_phase": {"cell_A": [[9.26, 0.0, 0.0], [0.0, 10.692, 0.0], [0.0, 0.0, 9.901]], "fractional_positions": {"Al": "0.9978 0.9987 0.9974; 0.1684 0.2488 0.9982; 0.0027 0.1645 0.2501; 0.1684 0.4139 0.2490; 0.0034 0.9988 0.5010; 0.1703 0.2438 0.5022; 0.0011 0.1655 0.7504; 0.1702 0.4174 0.7511; 0.9996 0.5002 0.9954; 0.1699 0.7509 0.9896; 0.0005 0.6684 0.2525; 0.1699 0.9205 0.2549; 0.0016 0.5022 0.5049; 0.1671 0.7553 0.5077; 0.0027 0.6680 0.7506; 0.1721 0.9164 0.7463; 0.3375 0.0002 0.9963; 0.5012 0.2477 0.9937; 0.3344 0.1636 0.2536; 0.4969 0.4126 0.2478; 0.4978 0.2452 0.5059; 0.3362 0.1669 0.7465; 0.3371 0.5018 0.9866; 0.4994 0.7539 0.9865; 0.4999 0.9233 0.2514; 0.4966 0.7580 0.5085; 0.4980 0.9184 0.7499; 0.8305 0.2454 0.9948; 0.6627 0.1633 0.2463; 0.6620 0.0003 0.4991; 0.8323 0.2452 0.5031; 0.6629 0.1663 0.7537; 0.8301 0.4153 0.7509; 0.6638 0.4982 0.9881; 0.8304 0.7542 0.9942; 0.8302 0.9215 0.2480; 0.6631 0.4984 0.5091; 0.8350 0.7538 0.5041; 0.6603 0.6645 0.7500; 0.8296 0.9191 0.7538", "Be": "0.3342 0.0004 0.5050; 0.5017 0.4142 0.7535; 0.3354 0.6686 0.7530; 0.6652 0.9999 0.0000", "Ge": "0.3320 0.6655 0.2484; 0.3359 0.4986 0.5125; 0.8348 0.4146 0.2514; 0.6673 0.6680 0.2528", "N": "0.0009 0.9986 0.1905; 0.1676 0.2501 0.1911; 0.0000 0.1676 0.4398; 0.1698 0.4180 0.4413; 0.9997 0.9989 0.6913; 0.1663 0.2515 0.6910; 0.0007 0.1669 0.9417; 0.1667 0.4173 0.9421; 0.9987 0.4996 0.1920; 0.1690 0.7491 0.1892; 0.0009 0.6673 0.4413; 0.1718 0.9178 0.4431; 0.9994 0.4993 0.6926; 0.1723 0.7462 0.6944; 0.9987 0.6674 0.9431; 0.1672 0.9177 0.9394; 0.3331 0.9995 0.1877; 0.4987 0.2506 0.1885; 0.3343 0.1623 0.4424; 0.4977 0.4178 0.4387; 0.3344 0.0017 0.6851; 0.5008 0.2568 0.6936; 0.3326 0.1668 0.9388; 0.5001 0.4149 0.9367; 0.3334 0.5020 0.1875; 0.5000 0.7476 0.1891; 0.3337 0.6642 0.4389; 0.4946 0.9180 0.4400; 0.3387 0.5030 0.6962; 0.4944 0.7480 0.6942; 0.3345 0.6675 0.9360; 0.5059 0.9202 0.9414; 0.6657 0.9995 0.1863; 0.8334 0.2519 0.1904; 0.6660 0.1685 0.4376; 0.8329 0.4172 0.4402; 0.6658 0.0010 0.6878; 0.8333 0.2493 0.6916; 0.6667 0.1607 0.9436; 0.8336 0.4152 0.9425; 0.6677 0.5004 0.1903; 0.8310 0.7486 0.1909; 0.6647 0.6662 0.4410; 0.8329 0.9172 0.4390; 0.6627 0.4971 0.6943; 0.8314 0.7491 0.6926; 0.6666 0.6659 0.9418; 0.8282 0.9196 0.9437"}}, "run_times": ["one phase's search with PET-MAD, and its r²SCAN+rVV10 relaxations in our DFT code, 6 runs (96 atoms): 79 to 272 s each on 8 vCPUs (AMD EPYC 9755, Intel Xeon).", "one route's r²SCAN+rVV10 relaxations and elastic bands in our DFT code, with starts and steps from PET-MAD (96 atoms): 557 s on 8 vCPUs (AMD EPYC 9755).", "r²SCAN+rVV10 single points in our DFT code, with a search for lower electronic states and Bader charges (96 atoms): 441 s on 8 vCPUs (Intel Xeon 6975P-C).", "the phases, bands and saddle relaxed again in r²SCAN, in our DFT code, with steps from PET-MAD (96 atoms): 253 s on 8 vCPUs (AMD EPYC 9755).", "r²SCAN single points in our DFT code, with a search for lower electronic states (96 atoms): 82 s on 8 vCPUs (AMD EPYC 9755).", "the phases, bands and saddle relaxed again in PBEsol, in our DFT code, with steps from PET-MAD (96 atoms): 287 s on 8 vCPUs (AMD EPYC 9755).", "PBEsol single points in our DFT code, with a search for lower electronic states (96 atoms): 54 s on 8 vCPUs (AMD EPYC 9755).", "the phases, bands and saddle relaxed again in LDA, in our DFT code, with steps from PET-MAD (96 atoms): 326 s on 8 vCPUs (AMD EPYC 9755).", "LDA single points in our DFT code, with a search for lower electronic states (96 atoms): 47 s on 8 vCPUs (AMD EPYC 9755).", "HSE06 single points in our DFT code, with a search for lower electronic states (96 atoms): 46 s on one H100."]}